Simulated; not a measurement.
{"formula": "ZrCrP", "space_group": "Pnma", "property": "Bader charges", "method": {"name": "r²SCAN, with Bader's analysis of the density", "program": "our DFT code", "known_error": "In our tests on over 100 crystals, our DFT code's and VASP's mean charges of an element differed by 0.01 e in the median, and by about 0.3 e at most, in perchlorates, where our DFT code's match a calculation with all the electrons."}, "notes": ["A Bader charge is not an oxidation state: in a salt it's usually smaller, and in an alloy it also counts how the atoms share the space.", "Our own script averages the atoms' charges, and gives any maximum of the density on a bond between two like atoms of a non-metal or metalloid to those atoms.", "Electrons between the atoms, as in an electride, count as an atom's unless the density has a maximum there.", "The remaining notes are on the crystal's structure and ground state.", "r²SCAN puts the magnetic metals Cr, Fe and Co too low in energy beside many of their compounds, so one that has been made can seem unstable, most of all where that element is among its competing phases.", "r²SCAN can give a metal moments that are too large, or that the real one lacks, and can choose the wrong order.", "r²SCAN's large moments on Cr made several metals' volumes over 5% too large in our tests."], "structure": {"cell": {"a": 6.45, "b": 3.737, "c": 7.659}, "sites": [["Zr", "4c", 0.0275, 0.25, 0.1735], ["Cr", "4c", 0.137, 0.25, 0.5571], ["P", "4c", 0.2674, 0.25, 0.8666]], "relaxed_in": "r²SCAN", "starting_structure": "a calculated one from the Materials Project"}, "values": {"mean_charges_e": {"Zr": 1.4, "Cr": 0.42, "P": -1.82}, "mean_basin_volumes_Å3": {"Zr": 14.2, "Cr": 12.4, "P": 19.6}}, "ground_state": {"method": "r²SCAN", "program": "our DFT code", "energy_above_hull_meV_per_atom": 21, "magnetic_order": "antiferromagnetic"}, "run_times": {"this_property": ["Our DFT code, r²SCAN single point with Bader charges (12 atoms, 480 k-points, spin-polarised): 86 s on 16 vCPUs (Intel Xeon)."]}}